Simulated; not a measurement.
{"film": "amorphous In–Zn oxide (In:Zn = 1:2)", "defect": "one H in an oxygen vacancy", "method": "Plane-wave PAW DFT in VASP 6.6.1, with the potentials In_d, Ga_d_GW, Zn, O and H, at 450 eV, in a periodic amorphous cell of about 72 metal atoms, made self-consistent at the one k-point (¼, ¼, ¼). Each run begins with a rough one in PBEsol, which in a charged cell gives a BRMIX warning, as it starts from neutral atoms. Every run is a single point at a structure that r²SCAN relaxed in our DFT code, in a cell that a learned potential had quenched. A defect's structure is a minimum from a search about one site. It needn't be the lowest there, nor its charge the stable one. The cell has one defect for about 100 O, and a uniform background cancels any charge. Its O are matched to the perfect film's by the least movement, which also names any vacant site, and a distance from the defect is from the nearest of that site and its H. r²SCAN and LAK are meta-GGAs, and HSE06 is a screened hybrid. A shift is a core electron's binding energy, as XPS sees it, less its element's mean in the perfect cell. An initial-state shift has no hole, and is that of the depth of r²SCAN's 1s level, for the metals too. A shift with the hole comes from the cost in total energy of taking an electron from one atom's O 1s, In 3d, Ga 2p or Zn 2p shell and out of the cell, while the valence electrons relax, without spin, and the atoms and the other core electrons are held. That cost less the 1s level's depth is set against its mean over eight O, or two atoms of that metal, drawn at random from the perfect cell, and the difference is added to the initial-state shift. A defect's cell is aligned with the perfect one on the levels of the half of the atoms that lie furthest from the defect. The atoms described are any hydroxyl's O, the nearest metal to any H on metal and, where electrons are trapped, the nearby metal or pair of metals whose spheres gain most s electrons in r²SCAN. Beside an H, those must also match the metals that hold the electrons in our DFT code. If that leaves no O or no metal, the most changed one is added, which is that within 4 Å whose 1s level the defect moves most, up or down. In, Ga and Zn count as bonded to O within 2.65, 2.35 and 2.5 Å, and to H within 2.45, 2.2 and 2.25, and H to O within 1.3.", "film's_making": "The film is modelled by 7 cubic, periodic and stoichiometric cells of 156 atoms, with no surface and no hydrogen of their own. A learned potential cooled each from a melt, at 10 K/ps from 1,900 to 700 K, at no pressure. 1 more of this film's cells was dropped for beginning to crystallise. r²SCAN relaxed the cells to zero pressure, though a cube keeps a shear stress of about 1 GPa, and aged them: it put a vacancy (neutral, and +2) or a proton at each O, or a hydride beside each metal atom, relaxed, undid that and relaxed again, and kept any form that was over 0.04 eV lower with no O–O or metal–metal bond. A wider search can still find lower ones. A sputtered or ALD film isn't made so, and its structure may differ.", "known_errors": "An initial-state shift can have the wrong sign beside a defect: in our first 450 or so defects, r²SCAN's hole added 0.4 to 1.0 eV at a hydroxyl, and took 0.3 to 1.0 eV from a metal with trapped electrons, 0.2 ± 0.1 from a hydride's metal and 0.1 ± 0.2 from an O beside a vacancy. Beside a charged defect that was alone, with no free carriers, the shifts would be roughly 0.2 eV higher for each positive charge and lower for each negative one, which can be 100% of them, and that isn't added. The few drawn atoms leave the zero of the shifts with a hole unsure by about 0.04 eV, or 8% of a shift of 0.5 eV. In five defects' cells, a cutoff of 600 eV or four k-points moved r²SCAN's shifts by at most 0.01 eV, or 2% of their mean size. Between gases, such shifts were within about 5% of those of PySCF with all electrons, though each metal had only two or three gases. No larger cell was tried, and no second code has repeated a film.", "lab_check": "Against hydroxyls' measured O 1s shifts in eight crystalline hydroxides and oxyhydroxides, r²SCAN's were 14% (0.16 eV) off on average, mostly too small, which passes our bar of 25%. LAK's and HSE06's were 12% off. In amorphous InGaZnO₄, ZnGa₂O₄ and ZnAl₂O₄, seven separations of O 1s from a metal's line, less the same in that metal's own oxide, were 92% (0.23 eV) off in r²SCAN, which misses that bar, though the sources themselves scatter by 0.1 to 0.3 eV. The shifts of metal–metal bonds in GaSe and InSe had the right sign and were 33% too small, but are too few for a test. No shift at a vacancy or a hydride was checked.", "series": "XPS shifts: single H atoms in oxygen vacancies in amorphous In–Zn oxide (In:Zn = 1:2)", "cell": {"name": "cell 4, site 141", "atoms_with_no_defect": "In24 Zn48 O84", "side_Å": 12.48, "film's_density_g/cm³": 6.17}, "charge": "+1", "hydrogen_is": "H on metal", "metals_about_the_vacant_site_in_the_perfect_film": "InZn3", "atoms_within_4_Å_of_the_defect_or_described_below,_by_their_numbers_in_this_cell,_xyz_in_Å": "the vacant site: -0.10 -0.54 -0.40; H 155: 0.00 0.00 0.00; Zn 25: -1.12 0.65 -1.09; Zn 54: 1.60 0.45 -0.42; Zn 45: -1.47 -0.67 1.42; O 89: -1.01 -1.05 -2.40; O 112: 2.43 -1.34 -0.31; O 74: -2.65 0.22 0.13; O 76: -0.52 -3.20 -0.01; O 104: -0.76 0.86 2.47; Zn 33: -0.01 2.36 1.43; In 18: 1.36 -2.52 1.03; O 103: 1.82 2.09 0.66; O 92: -1.22 2.65 -0.09; O 143: 1.63 0.85 -2.33; O 123: 0.04 -1.70 2.43; In 4: -0.44 -3.09 -2.07; Zn 59: 0.84 -0.65 -3.33; O 94: 1.39 -2.48 -2.94; O 84: -2.18 1.50 -2.44; Zn 62: -2.32 -3.26 0.68; In 23: 0.75 -0.07 3.67; O 107: 2.68 0.05 2.95", "about_this_form": ["The film doesn't go back once this defect is undone, so its changes include a lasting rearrangement."], "atoms": [{"line": "O 1s of atom 94", "is": "the most changed O within 4 Å", "neighbours_(and_how_many_O_each_metal_has)": "Zn at 1.95 Å (5 O), Zn at 1.95 Å (4 O), Zn at 2.01 Å (5 O), In at 2.11 Å (5 O)", "from_the_defect_Å": 3.52, "in_the_perfect_film": "Zn at 1.94 Å (4 O), Zn at 2.05 Å (4 O), Zn at 2.07 Å (5 O), In at 2.10 Å (5 O)", "moved_from_there_Å": 0.33, "initial-state_shift_in_r²SCAN_eV": 0.17, "of_which_the_change_from_the_perfect_film_eV": -0.28, "shift_with_the_hole_eV": {"r²SCAN": 0.26, "LAK": 0.23, "HSE06": 0.25}}, {"line": "Zn 2p of atom 25", "is": "the nearest metal to an H on metal", "neighbours": "O at 1.92, 2.01, 2.14 and 2.25 Å; H at 1.69 Å; nearest metal Zn at 2.80 Å", "from_the_defect_Å": 1.69, "in_the_perfect_film": "O at 1.89, 1.93, 2.07, 2.12 and 2.40 Å; nearest metal Zn at 2.82 Å", "moved_from_there_Å": 0.3, "initial-state_shift_in_r²SCAN_eV": 0.32, "of_which_the_change_from_the_perfect_film_eV": 0.48, "shift_with_the_hole_eV": {"r²SCAN": 0.12, "LAK": 0.11, "HSE06": 0.11}}], "other_atoms_within_4_Å": {"columns": "the atom (and its neighbours), its distance from the defect in Å, its initial-state shift in r²SCAN, and the change in that from the perfect film, in eV", "rows": ["Zn 54 (3 O and 1 H, was 4 O) 1.71 0.54 0.72", "Zn 45 (4 O and 1 H, was 5 O) 2.15 0.45 0.25", "O 89 (In2Zn2, was In3Zn) 2.25 -0.19 0.22", "O 112 (InZn3) 2.65 0.24 0.14", "O 74 (In2Zn2, was In2Zn3) 2.66 0.14 0.26", "O 76 (In2Zn2) 2.72 0.35 0.08", "O 104 (InZn3) 2.73 0.08 0.13", "Zn 33 (4 O) 2.76 -0.16 -0.01", "In 18 (5 O) 2.84 0.18 -0.08", "O 103 (InZn3) 2.85 0.44 0.02", "O 92 (In2Zn2) 2.92 0.13 -0.04", "O 143 (InZn3) 2.94 0.16 0.06", "O 123 (In2Zn2) 2.96 0.07 0.13", "In 4 (5 O) 3.07 0.22 0.06", "Zn 59 (5 O, was 4 O) 3.07 -0.32 -0.38", "O 84 (InZn2) 3.56 -0.34 0.02", "Zn 62 (4 O) 3.67 0.10 0.07", "In 23 (6 O) 3.75 -0.32 -0.01", "O 107 (InZn2) 3.99 -0.58 -0.05"]}, "initial-state_shifts_in_r²SCAN_of_the_cell's_83_O": {"mean_change_from_the_perfect_film_of_the_12_within_4_Å_eV": 0.06, "greatest_eV": {"here": 0.64, "at_the_same_sites_in_the_perfect_film": 0.56}, "number_over_+0.8_eV": {"here": 0, "at_the_same_sites_in_the_perfect_film": 0}}, "rough_addition_to_the_shifts_beside_the_defect_if_it_were_alone,_with_no_background_or_free_carriers,_as_a_point_charge_in_the_film's_calculated_static_permittivity_eV": 0.19, "mean_seconds_for_one_hole_on_16_vCPUs,_with_the_last_two_starting_from_r²SCAN's_orbitals": {"the start in PBEsol": 200, "r²SCAN": 458, "LAK": 410, "HSE06": 1845}, "run_times": ["r²SCAN ground state, with core levels and field gradients, in VASP, 2 runs (156 atoms): 530 to 675 s each on 16 vCPUs (AMD EPYC).", "single points with a core hole in r²SCAN, then LAK, then HSE06, in VASP, 2 runs (156 atoms): 2,384 to 3,445 s each on 16 vCPUs (AMD EPYC, Intel Xeon).", "LAK ground state, with core levels and field gradients, in VASP (156 atoms): 997 s on 16 vCPUs (AMD EPYC).", "HSE06 ground state, with core levels and field gradients, in VASP (156 atoms): 3,055 s on 16 vCPUs (AMD EPYC)."]}